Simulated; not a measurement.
{"formula": "BaSrZnF6", "space_group": "P-31c", "property": "phonon spectrum", "method": {"name": "harmonic phonons by finite displacements in r²SCAN", "program": "Our DFT code for the forces and phonopy 4.13 for the interpolation, with our own scripts for the force constants and sums", "known_error": "In our tests of r²SCAN, 11 of 136 crystals with a measured structure had an imaginary mode, and in 7 crystals whose lowest mode was at 20i to 73i cm⁻¹, VASP's lay within 9 cm⁻¹ of it."}, "notes": ["The force constants are from frozen waves at 4 distinct wavevectors, on a superlattice that is at least 11 Å across.", "The LO–TO splitting is from Born charges and ε∞ found by perturbation theory in our DFT code with r²SCAN.", "The zone's boundary is listed only where a wave doubles the cell.", "The dispersion's lines are in the reciprocal axes of the conventional cell, and run from Γ up to the wave that doubles the primitive cell. A point with * is interpolated, which is least sure for the lowest branches, and can make a real mode imaginary. At ζ = 0 the longitudinal modes have their shift for that direction.", "A negative frequency is an imaginary one.", "The remaining notes are on the crystal's structure and ground state.", "The gap of a halide in r²SCAN is typically 25 to 35% too narrow, by our tests."], "caution": "Some of these results are doubtful; see the notes after them.", "structure": {"cell": {"a": 5.899, "c": 10.711}, "sites": [["Ba", "2b", 0, 0, 0], ["Sr", "2c", "1/3", "2/3", 0.25], ["Zn", "2d", "2/3", "1/3", 0.25], ["F", "12i", 0.0457, 0.3807, 0.6427]], "relaxed_in": "r²SCAN", "starting_structure": "a calculated one from the Alexandria database"}, "values": {"has_imaginary_modes": true, "most_imaginary_frequency_cm-1": -36, "most_imaginary_at": "Γ", "highest_frequency_cm-1": 423, "optical_frequencies_at_gamma_cm-1": [-36, 66, 66, 70, 72, 72, 72, 87, 87, 98, 98, 105, 113, 113, 116, 162, 162, 168, 174, 174, 183, 188, 195, 203, 203, 205, 205, 232, 232, 241, 241, 269, 269, 276, 276, 280, 287, 287, 294, 294, 300, 311, 335, 339, 339, 342, 345, 345, 406, 420, 420], "frequencies_at_zone_boundary_cm-1": {"M": [-32, 19, 40, 41, 52, 54, 65, 73, 80, 80, 81, 90, 93, 99, 104, 112, 124, 135, 154, 160, 162, 162, 168, 175, 176, 198, 204, 204, 209, 216, 232, 240, 244, 246, 272, 278, 279, 282, 288, 297, 300, 306, 306, 309, 314, 321, 333, 338, 357, 359, 379, 398, 420, 422], "L": [16, 16, 39, 39, 48, 48, 64, 64, 77, 77, 86, 86, 99, 99, 114, 114, 124, 124, 156, 156, 160, 160, 170, 170, 191, 191, 207, 207, 210, 210, 239, 239, 243, 243, 279, 279, 280, 280, 289, 289, 294, 294, 311, 311, 318, 318, 340, 340, 358, 358, 387, 387, 421, 421], "A": [40, 40, 40, 40, 49, 49, 67, 67, 84, 84, 84, 84, 104, 104, 104, 104, 112, 112, 168, 168, 168, 168, 173, 173, 195, 195, 204, 204, 204, 204, 236, 236, 236, 236, 273, 273, 273, 273, 290, 290, 290, 290, 301, 301, 339, 339, 342, 342, 342, 342, 408, 408, 420, 420]}, "dispersion_cm-1": {"(ζ, 0, 0)": {"ζ = 0": [-36, 0, 0, 0, 66, 69, 70, 72, 72, 72, 87, 88, 98, 98, 105, 113, 116, 124, 162, 168, 174, 174, 177, 183, 188, 195, 203, 203, 205, 205, 233, 233, 241, 241, 269, 276, 276, 276, 280, 287, 294, 294, 300, 311, 334, 335, 339, 342, 345, 345, 406, 417, 420, 420], "ζ = 1/4*": [-27, 23, 34, 47, 57, 60, 61, 64, 76, 79, 89, 90, 93, 101, 103, 105, 117, 125, 156, 161, 171, 171, 179, 181, 187, 193, 202, 204, 208, 208, 236, 238, 240, 241, 274, 274, 276, 281, 283, 287, 294, 298, 305, 314, 322, 333, 340, 342, 350, 351, 390, 407, 419, 423], "ζ = 1/2": [-32, 19, 40, 41, 52, 54, 65, 73, 80, 80, 81, 90, 93, 99, 104, 112, 124, 135, 154, 160, 162, 162, 168, 175, 176, 198, 204, 204, 209, 216, 232, 240, 244, 246, 272, 278, 279, 282, 288, 297, 300, 306, 306, 309, 314, 321, 333, 338, 357, 359, 379, 398, 420, 422]}, "(ζ, ζ, 0)": {"ζ = 0": [-36, 0, 0, 0, 66, 69, 70, 72, 72, 72, 87, 88, 98, 98, 105, 113, 116, 124, 162, 168, 174, 174, 177, 183, 188, 195, 203, 203, 205, 205, 233, 233, 241, 241, 269, 276, 276, 276, 280, 287, 294, 294, 300, 311, 334, 335, 339, 342, 345, 345, 406, 417, 420, 420], "ζ = 1/3*": [30, 30, 43, 43, 52, 52, 57, 63, 69, 69, 77, 82, 95, 103, 119, 119, 128, 128, 150, 150, 169, 169, 178, 179, 179, 182, 198, 198, 209, 222, 233, 241, 247, 247, 277, 277, 283, 283, 286, 287, 295, 305, 306, 306, 318, 318, 338, 338, 361, 361, 378, 392, 421, 421], "ζ = 1/2": [-32, 19, 40, 41, 52, 54, 65, 73, 80, 80, 81, 90, 93, 99, 104, 112, 124, 135, 154, 160, 162, 162, 168, 175, 176, 198, 204, 204, 209, 216, 232, 240, 244, 246, 272, 278, 279, 282, 288, 297, 300, 306, 306, 309, 314, 321, 333, 338, 357, 359, 379, 398, 420, 422]}, "(0, 0, ζ)": {"ζ = 0": [0, 0, 0, 55, 66, 66, 70, 72, 72, 72, 87, 87, 98, 98, 112, 113, 113, 116, 162, 162, 168, 174, 174, 184, 188, 195, 203, 203, 205, 205, 233, 233, 241, 241, 269, 269, 276, 276, 287, 287, 294, 294, 300, 302, 335, 339, 339, 342, 345, 345, 406, 410, 420, 420], "ζ = 1/4*": [21, 21, 26, 58, 58, 59, 65, 71, 75, 75, 94, 94, 95, 95, 111, 111, 111, 115, 164, 164, 168, 173, 173, 180, 191, 196, 203, 203, 205, 205, 234, 234, 239, 239, 270, 270, 275, 275, 288, 288, 293, 293, 300, 302, 336, 340, 340, 341, 344, 344, 407, 410, 420, 420], "ζ = 1/2": [40, 40, 40, 40, 49, 49, 67, 67, 84, 84, 84, 84, 104, 104, 104, 104, 112, 112, 168, 168, 168, 168, 173, 173, 195, 195, 204, 204, 204, 204, 236, 236, 236, 236, 273, 273, 273, 273, 290, 290, 290, 290, 301, 301, 339, 339, 342, 342, 342, 342, 408, 408, 420, 420]}}, "density_of_states": {"bin_width_cm-1": 25, "percent_of_modes": [2, 6, 8, 9, 7, 2, 8, 8, 6, 7, 2, 12, 7, 6, 3, 3, 5], "percent_imaginary": 0.9}, "mean_frequency_cm-1": null, "zero_point_energy_meV_per_atom": null, "vibrational_entropy_J_per_K_mol_atoms": null, "isochoric_heat_capacity_J_per_K_mol_atoms": null}, "ground_state": {"method": "r²SCAN", "program": "our DFT code", "energy_above_hull_meV_per_atom": 111, "magnetic_order": "none"}, "notes_on_the_results": {"notes": ["There are imaginary modes at 2 of the 4 wavevectors that were calculated. The lowest calculated mode is 36i cm⁻¹ at Γ. It has 66% of its kinetic energy on F, 14% on Ba and 11% on Sr. F moves furthest. So the crystal would distort at 0 K, unless zero-point motion prevents it. Heat can make such a structure stable, which harmonic phonons can't show.", "The optical frequencies at Γ are without the shift of the longitudinal modes, which takes none above the highest.", "The sums over the modes don't count as values, since they need every mode to be real. With every imaginary mode, which is 0.9% of all, taken as a real one of the same size, the sums over the zone give a mean frequency of 205 cm⁻¹, a zero-point energy of 38.1 meV per atom, and at 298 K an entropy of 32.1 and a heat capacity of 22.6 J/(K·mol of atoms). The lowest gap in the spectrum runs from 223 to 230 cm⁻¹."]}, "run_times": {"this_property": ["Our DFT code, r²SCAN single point (18 atoms, 4×4×4 k-mesh): 22 s on 4 vCPUs (Intel Xeon).", "Our DFT code, r²SCAN single point, 47 runs: from 6 s (18 atoms, 4×4×4 k-mesh) to 54 s (36 atoms, 32 k-points) on 16 vCPUs, summing to 21 min.", "Our DFT code, r²SCAN DFPT permittivity and Born charges with their ground state (18 atoms, 48 k-points, further k-points of its own for the field's response): 15 s on 16 vCPUs (Intel Xeon).", "phonopy, phonon spectrum and thermal properties from given force constants (18 atoms): 4 s on 4 vCPUs (AMD EPYC).", "phonopy, phonon density of states from given force constants (18 atoms): 4 s on 4 vCPUs (AMD EPYC).", "phonopy, phonon dispersion from given force constants (18 atoms): 3 s on 4 vCPUs (AMD EPYC).", "Together these used 5.8 vCPU-hours."]}}